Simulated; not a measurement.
{"formula": "Sc8CoCu2", "space_group": "C2/m", "property": "relaxed structure and formation energy", "method": {"name": "r²SCAN", "program": "dft", "known_error": "On magnetic metals in our tests, it missed measured formation enthalpies by 0.08 eV per atom and volumes by 2% on average. Its competing phases and elements may have used one too. Put on one zero, their energies agreed within 0.13 meV per atom in nine of ten, but about one magnetic run in fifty ended in another state."}, "notes": ["A learned potential took the relaxation's first steps, and DFT finished it. No distortion of lower symmetry was looked for, except any that an order of spins or orbitals brings, so the crystal may be unstable against one.", "The hull is built from a list of measured and predicted phases of these elements, in the same method. Most of those were relaxed by a learned potential and then loosely by DFT, which in a few left the potential's cell as it was.", "In our tests the cohesive energies of 22 transition metals missed by 0.4 eV per atom on average, and a compound carries its elements' errors in proportion.", "The states at the Fermi level are averaged over about 0.1 eV.", "A label such as Sc1 counts that element's sites, in the structure's order.", "The formation energy is relative to hcp Sc (ferromagnetic in r²SCAN, unlike the real metal; the moments lower that metal by about 40 meV per Sc atom), ferromagnetic fcc Co (lower in r²SCAN than its usual form) and fcc Cu.", "Our list of phases has no other structure of this formula, so none was compared.", "r²SCAN puts the magnetic metals Cr, Fe and Co too low in energy beside many of their compounds, so one that has been made can seem unstable, most of all where that element is among its competing phases. In our tests, the formation energies of CoSb, Co₂P, Zr₂Co, HfCo₂, FeGe, FeSi and Cr₃Si lay about 0.1 to 0.2 eV per atom above measured ones, but those of Pt's alloys with Cr or Fe (CrPt₃, FePt, FePt₃ and Fe₃Pt) lay about as far below.", "r²SCAN can give a metal moments that are too large, or that the real one lacks, and can choose the wrong order."], "values": {"formation_energy_eV_per_atom": -0.164, "energy_above_hull_meV_per_atom": 2, "cohesive_energy_eV_per_atom": 4.23, "band_gap_eV": 0.0, "states_at_fermi_level_per_eV_per_atom": 0.53, "unenhanced_sommerfeld_coefficient_mJ_per_K2_per_mol_of_atoms": 1.25, "density_g_per_cm3": 4.12, "volume_Å3_per_atom": 19.99, "magnetic_order": "ferromagnetic", "kind_of_order_is_decided_in_this_method": true, "net_moment_μB_per_formula_unit": 0.79, "dimensions_of_bonding": 3, "is_polar": false, "nearest_neighbours_Å": {"Sc–Cu": 2.56, "Sc–Co": 2.67}, "neighbours": {"Sc1": "1 Co at 2.67 Å, 2 Cu at 2.97 Å and 10 Sc at 3.11 to 3.57 Å", "Sc2": "3 Cu (1 at 2.57 and 2 at 2.94 Å), 1 Co at 2.68 Å and 9 Sc at 3.09 to 3.48 Å", "Sc3": "3 Cu (1 at 2.56 and 2 at 3.07 Å) and 10 Sc at 3.09 to 3.43 Å", "Sc4": "1 Cu at 2.62 Å, 2 Co at 2.81 Å and 10 Sc at 3.03 to 3.57 Å", "Co": "8 Sc (2 at 2.67, 2 at 2.68 and 4 at 2.81 Å) [cube]", "Cu": "9 Sc (3 at 2.56 to 2.62 and 6 at 2.94 to 3.07 Å)"}, "lowest_mixture_of_other_formulas": [{"formula": "Sc2Cu", "space_group": "Pnma", "share_of_atoms": 0.545, "formation_energy_eV_per_atom": -0.205, "structure_is_by_analogy": true}, {"formula": "Sc", "share_of_atoms": 0.273}, {"formula": "ScCo", "space_group": "Pm-3m", "share_of_atoms": 0.182, "formation_energy_eV_per_atom": -0.295, "structure_is_from": "the Materials Project"}], "energy_above_that_mixture_meV_per_atom": 2}, "structure": {"cell": {"a": 15.764, "b": 4.738, "c": 6.216, "beta": 108.69}, "sites": [["Sc", "4i", 0.0935, 0, 0.442], ["Sc", "4i", 0.1663, 0, 0.9716], ["Sc", "4i", 0.3041, 0, 0.6929], ["Sc", "4i", 0.47, 0, 0.2084], ["Co", "2a", 0, 0, 0], ["Cu", "4i", 0.3173, 0, 0.2922]], "relaxed_in": "r²SCAN", "before_relaxation": {"source": "a calculated one from the Alexandria database", "space_group": "C2/m", "cell": {"a": 15.768, "b": 4.743, "c": 6.238, "beta": 108.84}, "sites": [["Sc", "4i", 0.0929, 0, 0.4371], ["Sc", "4i", 0.1647, 0, 0.9703], ["Sc", "4i", 0.3033, 0, 0.6932], ["Sc", "4i", 0.4707, 0, 0.2071], ["Co", "2a", 0, 0, 0], ["Cu", "4i", 0.3179, 0, 0.2925]]}}, "notes_on_the_results": {"notes": ["The relaxed crystal is itself among the listed phases, one from Alexandria."]}, "run_times": {"relaxation_and_ground_state": ["The learned potential PET-OMat, first guess at the structure, which DFT may not use (11 atoms): 9 s on 4 vCPUs (AMD EPYC).", "r²SCAN single point, 2 runs (11 atoms): 19 s (200 k-points, light settings) and 20 s (48 k-points, spin-polarised) on 4 vCPUs (AMD EPYC).", "r²SCAN single point, 16 runs (spin-polarised): from 14 s (11 atoms, 200 k-points, light settings) to 4.0 min (44 atoms, 144 k-points) on 16 vCPUs (AMD EPYC), summing to 16 min.", "r²SCAN relaxation, 2 runs (spin-polarised): 19 s (11 atoms, 200 k-points, 5 steps) and 4.6 min (44 atoms, 50 k-points, 4 steps) on 16 vCPUs (AMD EPYC).", "r²SCAN single point with band energies (11 atoms, 576 k-points, bands at 338 k-points, spin-polarised): 65 s on 16 vCPUs (AMD EPYC).", "Together these used 5.9 vCPU-hours."]}}